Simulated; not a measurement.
{"formula": "Ba3U2O4N3", "space_group": "Immm", "property": "relaxed structure and formation energy", "method": {"name": "r²SCAN", "program": "dft", "known_error": "On compounds of Pa to Cm in our tests, with or without rVV10, it missed over 50 measured formation enthalpies by 0.07 to 0.08 eV per atom and 147 volumes by 2.2% on average. Its competing phases and elements may have used any of our builds. Put on one zero, their energies agreed within 0.13 meV per atom in nine of ten, but about one magnetic run in fifty ended in another state."}, "notes": ["A learned potential took the relaxation's first steps, and DFT finished it. No distortion of lower symmetry was looked for, except any that an order of spins or orbitals brings, so the crystal may be unstable against one.", "The values with spin–orbit coupling rest on a further run, with no atom moved and the spins started along c. All the others leave it out. With Pa to Cm we haven't tested the coupling's effect on the formation energy against measurement, and it can differ much between functionals and between programs.", "The hull is built from a list of measured and predicted phases of these elements, in the same method. Most of those were relaxed by a learned potential and then loosely by DFT, which in a few left the potential's cell as it was.", "In our tests the cohesive energies of Th to Cm missed by up to 1 eV per atom.", "A label such as Ba1 counts that element's sites, in the structure's order.", "The formation energy is relative to bcc Ba, α-U, O₂ molecules and N₂ molecules.", "Our list of phases has no other structure of this formula, so none was compared.", "A partly filled 5f shell has several states in r²SCAN, and a calculation can end in one that is up to 0.1 eV per atom above the lowest, with another gap and another ranking of the magnetic orders. In our tests, r²SCAN's volumes for metals with moments on uranium ran from 4% too small to 7% too large. In our tests against measurement, r²SCAN bound U₂N₃ too strongly, by 0.12 to 0.15 eV per atom, though it had UN's formation energy right.", "The moments on uranium are the spins alone, without the orbital moment, which opposes the spin and is usually as large or larger. The real moments on uranium, and their order, may be quite different, and in many such metals they vanish.", "Uranium has no stable isotope, so this crystal is radioactive.", "Without a U, r²SCAN can turn an insulating oxide or halide with moments into a metal.", "r²SCAN can give a metal moments that are too large, or that the real one lacks, and can choose the wrong order."], "caution": "Some of these results are doubtful; see the notes after them.", "values": {"formation_energy_eV_per_atom": -2.53, "energy_above_hull_meV_per_atom": 21, "cohesive_energy_eV_per_atom": 6.09, "band_gap_eV": 0.0, "states_at_fermi_level_per_eV_per_atom": 0.91, "unenhanced_sommerfeld_coefficient_mJ_per_K2_per_mol_of_atoms": 2.15, "density_g_per_cm3": 7.84, "volume_Å3_per_atom": 17.55, "magnetic_order": "antiferromagnetic", "kind_of_order_is_decided_in_this_method": true, "net_moment_μB_per_formula_unit": 0.0, "formation_energy_with_spin_orbit_eV_per_atom": -2.56, "band_gap_with_spin_orbit_eV": 0.0, "states_at_fermi_level_with_spin_orbit_per_eV_per_atom": 0.92, "dimensions_of_bonding": 3, "is_polar": false, "nearest_neighbours_Å": {"U–N": 2.14, "U–O": 2.16, "Ba–O": 2.64}, "neighbours": {"Ba1": "4 O at 3.08 Å and 8 N (4 at 3.09 and 4 at 3.12 Å) [BaO₄N₈ cuboctahedron]", "Ba2": "7 O (1 at 2.64, 2 at 2.86 and 4 at 3.09 Å) and 2 N at 2.94 Å", "U": "3 N (2 at 2.14 and 1 at 2.15 Å) and 3 O (1 at 2.16 and 2 at 2.22 Å) [UN₃O₃ octahedron]", "O1": "1 U at 2.16 Å and 5 Ba (1 at 2.64 and 4 at 3.09 Å)", "O2": "2 U at 2.22 Å (177° apart) and 4 Ba (2 at 2.86 and 2 at 3.08 Å)", "N1 and N2": "2 U at 2.14 to 2.15 Å (177 to 180° apart) and 4 Ba at 2.94 to 3.12 Å"}, "shortest_distances_of_other_pairs_Å": {"Ba–U": 3.66}, "lowest_mixture_of_other_formulas": [{"formula": "Ba2UO2N2", "space_group": "I4/mmm", "share_of_atoms": 0.583, "formation_energy_eV_per_atom": -2.34, "structure_is_from": "Alexandria"}, {"formula": "BaUO2N", "space_group": "P4/mmm", "share_of_atoms": 0.417, "formation_energy_eV_per_atom": -2.846, "structure_is_from": "Alexandria"}], "energy_above_that_mixture_meV_per_atom": 21}, "structure": {"cell": {"a": 4.286, "b": 4.444, "c": 22.119}, "sites": [["Ba", "2a", 0, 0, 0], ["Ba", "4i", 0, 0, 0.1861], ["U", "4i", 0, 0, 0.4029], ["O", "4i", 0, 0, 0.3052], ["O", "4j", 0.5, 0, 0.1002], ["N", "2c", 0.5, 0.5, 0], ["N", "4j", 0.5, 0, 0.4007]], "relaxed_in": "r²SCAN", "before_relaxation": {"source": "a calculated one from the Alexandria database", "space_group": "Immm", "cell": {"a": 4.324, "b": 4.468, "c": 22.293}, "sites": [["Ba", "2a", 0, 0, 0], ["Ba", "4i", 0, 0, 0.1856], ["U", "4i", 0, 0, 0.403], ["O", "4i", 0, 0, 0.3058], ["O", "4j", 0.5, 0, 0.0999], ["N", "2c", 0.5, 0.5, 0], ["N", "4j", 0.5, 0, 0.401]]}}, "notes_on_the_results": {"notes": ["The states at the Fermi level are averaged over about 0.1 eV. Its bands overlap so little that this average may be what gives it most of them, so they and the Sommerfeld coefficient are only rough.", "Through its 4 O and 8 N, Ba1 shares faces with 6 Ba and 8 U, and corners with 12 Ba. Through its 7 O and 2 N, Ba2 shares faces with 5 Ba and 4 U, edges with 4 Ba, and corners with 8 Ba and 1 U. Through its 3 O and 3 N, U shares faces with 8 Ba, and corners with 1 Ba and 5 U (U–N/O–U 177 to 180°).", "The relaxed crystal is itself among the listed phases, one from Alexandria.", "Any gap is under 0.05 eV, as the valence and conduction bands touch or nearly do. DFT can miss strong correlation in the 5f bands of uranium, so the real states at the Fermi level may be quite different."]}, "run_times": {"relaxation_and_ground_state": ["The learned potential PET-OMat, first guess at the structure, which DFT may not use (12 atoms): 7 s on 4 vCPUs (Intel Xeon).", "r²SCAN single point, 4 runs (12 atoms): from 14 s (160 k-points, light settings) to 41 s (160 k-points, spin-polarised, light settings) on 4 vCPUs (Intel Xeon), summing to 99 s.", "r²SCAN single point, 12 runs (spin-polarised): from 8 s (12 atoms, 200 k-points, light settings) to 67 s (24 atoms, 240 k-points) on 16 vCPUs, summing to 5.1 min.", "r²SCAN relaxation (12 atoms, 200 k-points, spin-polarised, 7 steps): 1.9 min on 16 vCPUs (Intel Xeon).", "r²SCAN single point with band energies (24 atoms, 240 k-points, bands at 180 k-points, spin-polarised): 2.0 min on 16 vCPUs (Intel Xeon).", "r²SCAN single point with density of states (24 atoms, 64 k-points, 512-point k-mesh for the density of states, spin-polarised): 63 s on 16 vCPUs (Intel Xeon).", "r²SCAN+SOC single point with density of states (24 atoms, 64 k-points, 512-point k-mesh for the density of states): 4.1 min on 16 vCPUs (Intel Xeon).", "Together these used 3.9 vCPU-hours."]}}